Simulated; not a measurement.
{"material": "amorphous Zr₆₈Al₃₂ oxide", "nominal_atomic_percent": {"Al": 11.27, "O": 64.79, "Zr": 23.94}, "how_its_cells_were_made": "The learned potential PET-MAD-S 1.6 cooled 6 melts of about 100 atoms (starting temperature 3600 to 4000 K) at 79 to 88 K/ps, with its pressure corrected to DFT's, to 45% of their starting temperature, and then to 300 K in a few ps. VASP, in r²SCAN+rVV10 without spin, then relaxed each glass's atoms and volume at 0 K. Springs kept the hot anions from pairing. So fast a quench leaves more disorder than a real glass has, and the composition may really crystallise or unmix.", "cell": "Number 6 of 6. One cell's values scatter about the glass's.", "atoms_in_the_cell": {"Al": 12, "O": 66, "Zr": 24}, "structure": {"method": "A learned potential's quench, last relaxed in r²SCAN+rVV10 by our DFT code.", "cubic_cell_side_angstrom": 10.65, "positions_angstrom": {"Al": [[6.91, 5.07, 6.93], [0.62, 10.11, 3.52], [5.68, 9.12, 3.69], [2.73, 1.34, 7.73], [1.45, 9.83, 8.49], [10.47, 3.24, 2.64], [6.85, 8.75, 0.64], [8.87, 3.29, 6.65], [4.61, 6.14, 10.59], [7.13, 6.57, 4.35], [9.47, 8.48, 9.6], [4.54, 6.97, 7.15]], "O": [[2.57, 8.4, 8.98], [10.07, 1.65, 2.18], [9.54, 9.9, 2.98], [8.91, 2.09, 7.93], [0.82, 3.18, 4.12], [8.59, 9.66, 8.57], [5.17, 1.87, 5.43], [2.59, 6.48, 0.15], [3.59, 4.26, 10.56], [10.46, 10.63, 5.14], [10.63, 3.58, 6.51], [2.4, 5.51, 3.62], [5.5, 0.51, 8.32], [0.64, 6.36, 6.95], [9.16, 3.67, 10.24], [4.09, 6.24, 8.71], [5.21, 5.59, 6.24], [6.44, 5.04, 3.76], [2.57, 2.28, 6.04], [1.93, 0.55, 4.23], [6.06, 4.96, 10.48], [4.34, 5.81, 1.86], [8.33, 7.17, 3.3], [3.45, 9.54, 0.59], [8.66, 5.89, 0.62], [0.7, 4.5, 9.13], [5.88, 3.85, 7.89], [6.86, 2.31, 10.34], [6.76, 9.48, 5.03], [8.8, 4.0, 2.74], [4.49, 1.51, 0.11], [0.2, 7.13, 9.59], [4.33, 0.83, 2.53], [9.16, 1.02, 10.2], [3.38, 7.46, 5.93], [1.1, 9.08, 6.91], [7.44, 6.64, 6.12], [3.63, 2.7, 8.28], [8.63, 8.86, 0.49], [0.94, 1.09, 7.77], [8.45, 7.26, 8.66], [10.52, 6.07, 4.45], [1.04, 1.69, 0.02], [0.33, 9.59, 9.92], [0.46, 7.58, 1.71], [6.31, 9.53, 2.14], [8.49, 4.75, 7.77], [4.04, 3.83, 4.47], [3.43, 10.55, 6.89], [7.22, 1.06, 3.38], [4.36, 9.9, 4.56], [8.99, 8.75, 5.8], [9.0, 2.06, 5.12], [2.65, 2.72, 2.14], [6.4, 10.26, 10.43], [7.41, 3.83, 5.78], [2.77, 0.27, 9.25], [0.47, 4.63, 1.75], [1.27, 10.18, 1.79], [5.48, 8.49, 7.57], [5.59, 7.42, 3.96], [2.66, 4.92, 6.87], [7.46, 0.23, 6.75], [6.32, 2.99, 2.07], [1.23, 8.58, 4.24], [5.51, 7.79, 10.55]], "Zr": [[7.57, 4.06, 0.79], [7.6, 8.48, 7.18], [2.71, 0.93, 0.83], [2.7, 9.25, 5.5], [9.99, 0.02, 1.06], [7.59, 0.79, 8.83], [8.48, 0.0, 4.66], [9.49, 5.54, 9.34], [10.49, 2.44, 9.3], [1.96, 6.06, 8.61], [1.22, 4.87, 5.37], [9.79, 6.3, 2.34], [6.03, 0.99, 1.49], [1.75, 8.31, 0.39], [0.54, 1.74, 5.65], [3.42, 1.94, 3.95], [7.35, 3.09, 3.9], [10.64, 7.77, 5.67], [4.28, 3.66, 6.56], [4.52, 9.6, 9.44], [4.43, 5.76, 3.85], [2.51, 4.75, 1.58], [5.05, 3.2, 9.68], [5.48, 0.1, 6.25]]}}, "density": {"method": "The volume that VASP's r²SCAN+rVV10 gave after the learned potential's quench.", "known_error": "It was 4% from the measured density (root mean square) in 45 oxide glasses and dense films.", "g_per_cm3": 4.91}, "thermal_conductivity": {"method": "Calculated by the harmonic theory of Allen and Feldman, in r²SCAN+rVV10 without spin, by our plane-wave PAW DFT code. That relaxed the cell's atoms again at its volume, to 0.003 eV/Å, and found its force constants by perturbation theory, at 500 eV and Γ. They were interpolated to 4×4×4 wavevectors, with the long-ranged forces of the Born charges. A mode's diffusivity sums its couplings to the others by the heat flux, and we gave that sum's delta function a Gaussian's standard deviation of 1.2 meV, which is four spacings of the lower half of the modes. The modes have Bose–Einstein statistics, and the structure is frozen at every temperature. Anharmonicity, the long free paths of sound waves, any electrons' heat and a film's interfaces are left out.", "known_error": "It usually reads low, and it failed its check on films. For about 55 bulk oxide glasses at room temperature, it gave a median 0.8 of the measured value, and 0.65 to 1.1 for eight in ten. About a quarter of those were measured as diffusivities, which we multiplied by our own heat capacities. For 19 oxide and nitride films the median was 0.8 too, but that range was 0.5 to 1.6, and it predicted the changes between one laboratory's films no better than assuming none. In–Zn and In–Ga–Zn oxides read 0.45 to 0.75, and no oxide of Hf or Zr could be checked. Other temperatures are nearly unchecked, and the cold values can be much lower still, as Si₃N₄'s was at 100 K.", "at_300_k_w_per_m_k": 1.08, "along_x_y_and_z_at_300_k_w_per_m_k": [1.1, 1.07, 1.05], "by_temperature_w_per_m_k": {"100 K": 0.476, "150 K": 0.703, "200 K": 0.87, "250 K": 0.99, "300 K": 1.08, "400 K": 1.18, "500 K": 1.24, "600 K": 1.28}}, "dielectric_response": {"method": "Perturbation theory in r²SCAN+rVV10 by our DFT code, on a shifted 2×2×2 mesh, with the ions' part from the harmonic modes at Γ. One soft mode can dominate that part in a cell.", "known_error": "These weren't themselves checked against measurements. In 356 oxide cells both constants were a median 2% above those of a method in VASP, whose static constant erred by about 25% against measured oxides. That one was 1.6 to 1.8 times too high for five of nine films with much La or Zr, and only 0.4 to 0.6 of the four highest measured constants, those of Nb₂O₅, SrTa₂O₆, LaLuO₃ and a bismuth borate.", "electronic_dielectric_constant": 4.21, "static_dielectric_constant": 18.5, "mean_born_charges_e": {"Al": 3.03, "O": -2.36, "Zr": 4.97}}, "run_times": ["r²SCAN+rVV10 relaxation, perturbation theory with a field and Allen–Feldman sums in our DFT code (102 atoms): 542 s on 16 vCPUs (AMD EPYC)."]}